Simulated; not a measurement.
{"formula": "MnSe2", "space_group": "Pa-3", "property": "relaxed structure and ground state", "method": {"name": "revPBE", "program": "dft", "in_general": "The crystal is relaxed with density functional theory in a plane-wave PAW code, using revPBE, a GGA functional, with spin. DFT starts from a learned potential's guess (PET-MAD or PET-OMat) where that lies near the starting structure, and from the starting structure too where the guess goes far. A few collinear magnetic orders are tried wherever a moment survives, and the relaxation keeps the starting symmetry unless such an order lowers it. All this is at 0 K, for perfectly ordered crystals, without zero-point energy, spin–orbit coupling, a Hubbard U or long-range dispersion forces."}, "structure": {"cell": {"a": 6.437}, "sites": [["Mn", "4a", 0, 0, 0], ["Se", "8c", 0.3909, 0.3909, 0.3909]], "relaxed_in": "revPBE", "starting_structure": "a measured one from the Crystallography Open Database", "before_relaxation": {"space_group": "Pa-3", "cell": {"a": 6.417}, "sites": [["Mn", "4a", 0, 0, 0], ["Se", "8c", 0.393, 0.393, 0.393]]}}, "values": {"volume_Å3_per_atom": 22.23, "density_g_per_cm3": 5.3, "formation_energy_eV_per_atom": -0.278, "band_gap_eV": 0.26, "least_direct_gap_eV": 0.54, "magnetic_order": "antiferromagnetic", "net_spin_moment_μB_per_formula_unit": 0.0, "largest_atomic_spin_moment_μB": 4.15}, "measured": ["Measured at an unlisted temperature: a = 6.417 Å (Elliott, Journal of the American Chemical Society, 1937; COD 1010097). Cells that old were often given in kX units, and so may be 0.2% too short. The relaxed volume is 0.9% larger. In the measured cell, the relaxed fractional coordinates put every atom within 0.03 Å of its measured place."], "notes_on_the_results": {"notes": ["Relaxed MnSe₂: space group Pa-3, 12 atoms in the primitive cell, 22.23 Å³ per atom, 5.30 g/cm³", "Neighbours: Mn has 6 Se at 2.71 Å [MnSe₆ octahedron, angles 86 to 94°]. Se has 1 Se at 2.43 Å and 3 Mn at 2.71 Å.", "DFT ends in this structure both from the starting structure and from a learned potential's guess.", "Formation energy: −0.278 eV per atom, from α-Mn (space group I-43m, taken as ferrimagnetic, unlike the real metal) and trigonal Se (space group P3_121).", "Magnetism: antiferromagnetic, with no net moment. Spins are opposed in 2/3 of the Mn–Mn pairs at 4.55 Å and in 1/3 at 6.44 Å. The moments within atomic spheres, whose radii are about 0.4 of each atom's shortest bond and so grow with it, are Mn ±4.15 μB.", "This is the lowest state found from 19 collinear starts. On one structure close to the final one, rougher runs with fewer k-points give the states these energies in meV per Mn, by the share of Mn–Mn pairs that are opposed: this order (2/3 at 4.55 Å and 1/3 at 6.44 Å), −161; 2/3 at 4.55 Å and none at 6.44 Å, −156; half at 4.55 Å and all at 6.44 Å, −137; 1/3 at 4.55 Å and 1/3 at 6.44 Å, −97; parallel, 0. With each relaxed and with the full k-points, this state lies 80 meV per Mn below parallel spins.", "This order shifts atoms by up to 0.02 Å, which is averaged out in the structure above. Before that averaging, Mn has 6 Se at 2.68 to 2.73 Å.", "Band gap (revPBE): 0.26 eV, indirect. The least direct gap is 0.54 eV. That is in the zone of the magnetic cell, which is twice as large as the crystal's primitive cell and folds its bands."]}, "run_times": {"this_calculation": ["revPBE single point, 20 runs: from 5 s (12 atoms, 32 k-points, spin-polarised) to 33 s (24 atoms, 64 k-points, spin-polarised, light settings) on 4 vCPUs (AMD EPYC), summing to 4.4 min.", "revPBE single point, 20 runs (spin-polarised): from 5 s (24 atoms, 4×4×4 k-mesh, light settings) to 39 s (24 atoms, 216 k-points) on 16 vCPUs (AMD EPYC), summing to 5.4 min.", "revPBE relaxation, 11 runs (spin-polarised): from 7 s (12 atoms, 128 k-points, 5 steps) to 89 s (24 atoms, 100 k-points, 15 steps) on 16 vCPUs (AMD EPYC), summing to 4.0 min.", "revPBE relaxation (12 atoms, 54 k-points, spin-polarised, 4 steps): 14 s on 4 vCPUs (AMD EPYC).", "revPBE single point with band energies, 4 runs (24 atoms, 216 k-points, spin-polarised): from 2.0 min (bands at 5 k-points) to 4.2 min (bands at 71 k-points) on 16 vCPUs (Intel Xeon), summing to 12 min.", "Together these used 6.0 vCPU-hours."]}}